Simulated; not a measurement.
{"formula": "BaPt2Zn3", "space_group": "C2/m", "property": "relaxed structure and formation energy", "method": {"name": "r²SCAN", "program": "our DFT code", "known_error": "On alloys and other crystals with few anions or none in our tests, it missed measured formation enthalpies by 0.05 eV per atom and volumes by 1.5% on average. Its competing phases and elements may have used any of our builds. Put on one zero, their energies agreed within 0.13 meV per atom in nine of ten, but about one magnetic run in fifty ended in another state."}, "notes": ["A learned potential took the relaxation's first steps, and DFT finished it. No distortion of lower symmetry was looked for, except any that an order of spins or orbitals brings, so the crystal may be unstable against one.", "The values with spin–orbit coupling rest on a further run, with no atom moved. All the others leave it out. In our tests on six compounds, our DFT code and VASP differed by 0.01 eV per atom on average in the coupling's effect on the formation energy.", "The hull is built from a list of measured and predicted phases of these elements, in the same method. Most of those were relaxed by a learned potential and then loosely by DFT, which in a few left the potential's cell as it was.", "In our tests the cohesive energies of 22 transition metals missed by 0.4 eV per atom on average, and a compound carries its elements' errors in proportion.", "The states at the Fermi level are averaged over about 0.1 eV.", "A label such as Pt1 counts that element's sites, in the structure's order.", "The formation energy is relative to bcc Ba, fcc Pt and hcp Zn."], "values": {"formation_energy_eV_per_atom": -0.628, "energy_above_hull_meV_per_atom": 37, "cohesive_energy_eV_per_atom": 3.6, "band_gap_eV": 0.0, "states_at_fermi_level_per_eV_per_atom": 0.35, "unenhanced_sommerfeld_coefficient_mJ_per_K2_per_mol_of_atoms": 0.83, "density_g_per_cm3": 9.78, "volume_Å3_per_atom": 20.48, "magnetic_order": "none", "formation_energy_with_spin_orbit_eV_per_atom": -0.602, "band_gap_with_spin_orbit_eV": 0.0, "states_at_fermi_level_with_spin_orbit_per_eV_per_atom": 0.36, "dimensions_of_bonding": 3, "is_polar": false, "nearest_neighbours_Å": {"Pt–Zn": 2.5, "Ba–Pt": 3.31}, "neighbours": {"Ba": "8 Pt at 3.31 to 4.25 Å, 8 Zn at 3.36 to 3.78 Å and 5 Ba (2 at 4.28, 2 at 4.36 and 1 at 4.40 Å)", "Pt1": "7 Zn at 2.53 to 2.80 Å and 3 Ba (2 at 3.52 and 1 at 3.81 Å)", "Pt2": "4 Zn (1 at 2.50, 2 at 2.58 and 1 at 2.61 Å), 1 Pt at 2.67 Å and 4 Ba (2 at 3.31 and 2 at 3.43 Å)", "Zn1": "4 Pt (1 at 2.57, 2 at 2.58 and 1 at 2.80 Å), 3 Zn (1 at 2.68 and 2 at 2.69 Å) and 2 Ba at 3.36 and 3.60 Å [4 more Zn at 3.29 Å]", "Zn2": "4 Pt (1 at 2.59, 1 at 2.61 and 2 at 2.66 Å), 3 Zn (1 at 2.63 and 2 at 2.86 Å) and 3 Ba (2 at 3.52 and 1 at 3.53 Å) [2 more Zn at 3.29 Å]", "Zn3": "3 Pt (1 at 2.50 and 2 at 2.53 Å), 6 Zn (3 at 2.63 to 2.69 and 3 at 3.14 to 3.29 Å) and 3 Ba (1 at 3.48 and 2 at 3.78 Å) [1 more Pt at 3.68 Å]"}, "lowest_mixture_of_other_formulas": [{"formula": "BaPt2Zn4", "space_group": "P4_2/mnm", "share_of_atoms": 0.7, "formation_energy_eV_per_atom": -0.591, "structure_is_by_analogy": true}, {"formula": "BaPt3Zn2", "space_group": "P6/mmm", "share_of_atoms": 0.2, "formation_energy_eV_per_atom": -0.799, "structure_is_from": "Alexandria"}, {"formula": "BaPtZn", "space_group": "P6_3/mmc", "share_of_atoms": 0.1, "formation_energy_eV_per_atom": -0.738, "structure_is_from": "OQMD"}], "energy_above_that_mixture_meV_per_atom": 19}, "structure": {"cell": {"a": 15.305, "b": 4.36, "c": 8.05, "beta": 113.8}, "sites": [["Ba", "4i", 0.1561, 0, 0.0884], ["Pt", "4i", 0.1664, 0, 0.6239], ["Pt", "4i", 0.4824, 0, 0.8238], ["Zn", "4i", 0.0085, 0, 0.3408], ["Zn", "4i", 0.3162, 0, 0.5505], ["Zn", "4i", 0.4032, 0, 0.3272]], "relaxed_in": "r²SCAN", "before_relaxation": {"source": "a calculated one from the Alexandria database", "space_group": "C2/m", "cell": {"a": 15.484, "b": 4.412, "c": 8.136, "beta": 114.08}, "sites": [["Ba", "4i", 0.1555, 0, 0.087], ["Pt", "4i", 0.168, 0, 0.6272], ["Pt", "4i", 0.4825, 0, 0.8245], ["Zn", "4i", 0.0105, 0, 0.3414], ["Zn", "4i", 0.3165, 0, 0.5508], ["Zn", "4i", 0.4033, 0, 0.3268]]}}, "notes_on_the_results": {"notes": ["The crystal lies 37 meV per atom above another structure of this formula, one from our own calculations in space group Pnma. That structure has a formation energy of −0.665 eV per atom and 19.8 Å³ per atom, and is listed with 24 atoms in its primitive cell. On its own mesh of k-points, that structure's gap is zero in r²SCAN.", "No lower state came from starting with parallel spins."]}, "run_times": {"relaxation_and_ground_state": ["The learned potential PET-MAD, first guess at the structure, which DFT may not use (12 atoms): 13 s on 4 vCPUs (AMD EPYC).", "Our DFT code, r²SCAN single point, 2 runs (12 atoms): 14 s (144 k-points, light settings) and 41 s (48 k-points, spin-polarised) on 4 vCPUs (Intel Xeon).", "Our DFT code, r²SCAN single point, 3 runs (12 atoms): from 14 s (144 k-points, spin-polarised, light settings) to 26 s (432 k-points) on 16 vCPUs, summing to 58 s.", "Our DFT code, r²SCAN relaxation (12 atoms, 200 k-points, 5 steps): 24 s on 16 vCPUs (Intel Xeon).", "Our DFT code, r²SCAN single point with band energies (12 atoms, 200 k-points, bands at 239 k-points): 29 s on 16 vCPUs (Intel Xeon).", "Our DFT code, r²SCAN single point with density of states (12 atoms, 80 k-points, 640-point k-mesh for the density of states): 23 s on 16 vCPUs (Intel Xeon).", "Our DFT code, r²SCAN+SOC single point with density of states (12 atoms, 80 k-points, 640-point k-mesh for the density of states): 92 s on 16 vCPUs (Intel Xeon).", "Together these used 65 vCPU-minutes."]}}